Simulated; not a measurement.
{"formula": "CuAuS", "space_group": "Cmcm", "property": "orbital make-up of the electronic states", "method": {"name": "r²SCAN, with Löwdin's projections of the states", "program": "our DFT code", "known_error": "In our tests on 61 crystals, our DFT code and VASP agreed within 0.05 eV on a centre and 1 point on a share nine times in ten, but another choice of orbitals often changes a share by 10 to 60% of itself, and typically moves a centre by 0.1 eV, or by 0.3 for an early metal's d and 0.7 for a metal's p."}, "notes": ["Our DFT code projects the states on free atoms' orbitals, made orthogonal by Löwdin's method, and our own script averages over energy, so counts and shares are approximate.", "A shell's centre is the mean energy of the middle 80% of its filled states, over all its element's atoms, and its marks are the means around their 10% and 90% points. Its count includes its share of the bonds, so a formally empty shell has one too.", "Energies are from the valence-band top, and states are counted down to −12 eV, or −17 for S 3p. A shell may have gaps between its marks, so its centre is a mean and needn't be a level. Weight in a distant band can pull a mark far out, and the centre too.", "The shares of the highest filled and the lowest empty state are means over any states that are degenerate with them. Those within 0.3 eV can differ, since a flatter band nearby can outweigh that state.", "These states are calculated without spin–orbit coupling, which would split Au 5d.", "The remaining notes are on the crystal's structure and ground state.", "r²SCAN puts Cu's and Ag's filled d levels too high, so such a compound's gap is typically 0.6 to 1.1 eV too narrow, and can close."], "caution": "Some of these results are doubtful; see the notes after them.", "values": {"filled_shells": {"Cu 3d": {"electrons_per_atom": 9.8, "centre_eV": -1.92, "lower_mark_eV": -3.7, "upper_mark_eV": -0.9}, "Au 5d": {"electrons_per_atom": 9.6, "centre_eV": -3.93, "lower_mark_eV": -5.9, "upper_mark_eV": -2.4}, "S 3p": {"electrons_per_atom": 4.8, "centre_eV": -4.52, "lower_mark_eV": -6.8, "upper_mark_eV": -1.1}}, "shares_within_0.3_eV_of_the_valence_band_top_percent": {"Cu 3d": 49, "S 3p": 27, "Au 5d": 10, "the rest": 14}, "shares_within_0.3_eV_of_the_conduction_band_bottom_percent": {"Cu 3d": 13, "S 3p": 7, "Au 5d": 4, "the rest": 75}, "shares_of_the_highest_filled_state_percent": {"Cu 3d": 49, "S 3p": 28, "Au 5d": 9, "the rest": 15}, "shares_of_the_lowest_empty_state_percent": {"Cu 3d": 14, "Au 5d": 6, "S 3p": 2, "the rest": 78}}, "structure": {"cell": {"a": 4.121, "b": 8.576, "c": 6.991}, "sites": [["Cu", "4c", 0, 0.2377, 0.25], ["Au", "4a", 0, 0, 0], ["S", "4c", 0, 0.8218, 0.25]], "relaxed_in": "r²SCAN", "starting_structure": "a calculated one from the Alexandria database"}, "ground_state": {"method": "r²SCAN", "program": "our DFT code", "energy_above_hull_meV_per_atom": 40, "magnetic_order": "none"}, "notes_on_the_results": {"notes": ["The rest of the states lies in shells that aren't named, such as most elements' outer s, or in no orbital, as between the atoms. At the conduction-band bottom it is so large that the named shells are a poor description. Most metals' empty p shells aren't projected on, so their neighbours' counts and shares take in part of that weight."]}, "run_times": {"this_property": ["Our DFT code, r²SCAN single point with density of states (6 atoms, 320 k-points, 1,800-point k-mesh for the density of states): 13 s on 16 vCPUs (AMD EPYC)."]}}